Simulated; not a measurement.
{"formula": "Al2SiO", "space_group": "I-42d", "property": "lattice thermal conductivity", "of": {"temperature_K": 600}, "method": {"name": "the phonons' Boltzmann equation by relaxation times, with three-phonon and isotope scattering but none by electrons, and wave-like tunnelling between branches, on forces from r²SCAN", "program": "The DFT code and phono3py 4.13, with our own scripts for the force constants", "known_error": "In our tests near 300 K, some in PBEsol, crystals that were too anharmonic for this method or had imaginary modes came out at 0.3 to 4 times the measured value."}, "notes": ["The crystal is taken as perfectly ordered, and any mixing of its elements on one kind of site, as in a solid solution, would usually lower the conductivity, and greatly if their masses differ widely.", "In r²SCAN the crystal has no gap, or one of under 0.1 eV. Heat that electrons carry, which is most of a good metal's, is left out, and so is their scattering of phonons. In our test, InAs, InSb and black phosphorus, whose calculated gaps are under 0.1 eV, came within 13% of their measured conductivities. Cu, TiC and θ-TaN came within 15% of the lattice's part in published calculations that have that scattering, but W was 4 times as high. Al was about 2 to 3.5 times as high as published even without it. TiN, HfN, TaC and NbC, which were checked for their high values, were 4 to 9 times as high as published lattice parts.", "The supercells' electrons are smeared by 0.2 eV, which weakens any anomaly that comes from the Fermi surface.", "Wavevectors q are in the reciprocal axes of the conventional cell."], "caution": "Some of these results are doubtful; see the notes after them.", "structure": {"cell": {"a": 4.881, "c": 10.397}, "sites": [["Al", "8d", 0.3343, 0.25, 0.125], ["Si", "4a", 0, 0, 0], ["O", "4b", 0, 0, 0.5]], "relaxed_in": "r²SCAN", "starting_structure": "a guess, made by putting other elements into a known structure and scaling its cell"}, "values": {"conductivity_W_per_m_K": null}, "ground_state": {"method": "r²SCAN", "program": "dft", "energy_above_hull_meV_per_atom": 430, "magnetic_order": "none"}, "notes_on_the_results": {"notes": ["The conductivity isn't settled, since the fitted force constants give imaginary phonons, among them one of 56i cm⁻¹ at q = (1/4, 1/4, 0) (in the Brillouin zone of I-42d), with 50% of its kinetic energy on Al, 31% on Si and 19% on O. That may be the fit's error or a real instability.", "With the imaginary modes simply left out, phono3py gives 1.8 W/(m K) at 600 K, as a mean over directions, with principal values from 1.8 to 1.9. That is by relaxation times and tunnelling, and without four-phonon scattering. It may be far off, and counts as no value. In our test in DFT, five real crystals with modes of up to 110i cm⁻¹ came out at 0.3 to 1.9 times their measured conductivities.", "A separate calculation of its harmonic spectrum, by frozen waves, found no imaginary mode at its own wavevectors.", "The remaining notes are on the crystal's structure and ground state.", "The crystal's relaxation moved far from the starting structure.", "The ground state's bands, in r²SCAN, touch or overlap only slightly, and that functional can close a real gap."]}, "run_times": {"this_property": ["Drawing of randomly displaced supercells: 1 s on 4 vCPUs (Intel Xeon).", "r²SCAN single point, 144 runs: from 4 s (24 atoms, 45 k-points) to 37 s (40 atoms, 96 k-points) on 16 vCPUs, summing to 25 min.", "phono3py, harmonic phonons, after a fit of force constants to given forces (8 atoms, 1,210 q-points): 17 s on 16 vCPUs (AMD EPYC).", "phono3py, phonon Boltzmann transport by relaxation times with three-phonon scattering, after a fit of force constants to given forces (8 atoms, 1,210 q-points): 59 s on 16 vCPUs (AMD EPYC).", "Together these used 7.0 vCPU-hours."]}}